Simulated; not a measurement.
{"material": "PdBi₂ on InGaAs₂(001)", "family": "metallic compounds on III–V and II–VI semiconductors", "design": {"semiconductor": "InGaAs2", "face": "(001)", "contact": "PdBi2"}, "name": "PdBi₂ on InGaAs₂(001)", "semiconductor": "InGaAs2", "semiconductor_face": "(001)", "contact": "PdBi2", "contact_structure": "relaxed from COD 9012855", "contact_space_group": "C2/m", "spin": "none, so any magnetic order is left out", "terminating_element": null, "segregated_element": null, "method": "Periodic cells of alternating semiconductor and contact, each with two interfaces and its own orientation of the contact, which takes the strain. The learned potential PET-MAD chose each cell's endings and arrangement. Our DFT code then relaxed all but the semiconductor's middle in r²SCAN (PAW, 480 eV). A barrier joins r²SCAN's Fermi level to the bulk's HSE06 band edges through the electrostatic potential in that middle, with spin–orbit coupling in the valence edge. It and the interface energy are means of the cell's two interfaces. The interface energy is against the bulk semiconductor and the strained contact, whose strain energy is the learned potential's, at the chemical potentials given, which are in the middle of any range that is left free, and against the pure element for any added atoms. That with no reservoir has each cell at the potentials that favour it least, of those that the two crystals allow with the difference between the two mixed elements held as given. A relaxation has settled once its forces are under 0.12 eV/Å and the next step promises under 0.03 eV, or once they are under 0.35 eV/Å and two steps have gained under 0.03 eV.", "check_against_measurements": {"summary": "This method failed its comparison with measurements on such contacts. Against 47 published barriers of cleanly laid contacts on III–V crystals, nearly all pure metals and two on an antimony-covered face, it was 0.30 eV off (root mean square), and 0.19 eV too low on average. The difference between two contacts on one crystal was 0.22 eV off, which is worse than the 0.17 eV of predicting none, though the difference between two semiconductors under one metal did beat that. These compounds, the ordered alloys and interface energies are unchecked. So these values are this method's, and aren't known to be a real contact's.", "properties": {}}, "notes": ["arsenic's chemical potential is against its layers as r²SCAN relaxed them, which lie much further apart than in grey arsenic", "every interface is clean and at 0 K; the search lets the outer 3 to 4 Å of each crystal mix, which for a reactive metal can take up most or all of the contact, as that may be only 11 Å thick", "the search is short and can miss the lowest arrangement, and the barriers have no image lowering or band bending", "the k-mesh is shifted to leave out the zone's centre, so states at a band's very edge aren't sampled; a negative barrier means that the Fermi level lies in the band, and its size is rough", "VASP supplied the band edges' small steps from the k-mesh to the true extrema, and the spin–orbit shift", "the two mixed elements' chemical potentials differ as the energies of formation of InAs and GaAs do, or as nearly as the contact allows", "InGaAs₂ is an ordered crystal, which stands for the alloy with equal parts"], "caution": "Some of these results are doubtful; see the notes after them.", "electron_barrier_eV": 0.05, "hole_barrier_eV": 0.47, "hse06_band_gap_eV": 0.52, "interface_energy_J_per_m2": 0.65, "interface_energy_with_no_reservoir_J_per_m2": 0.82, "values_are": "means over the cells", "cells_without_a_result": 0, "barrier_standard_error_eV": 0.07, "barrier_standard_error_is": "from the 0.14 eV by which such a contact's cells usually scatter", "chemical_potentials_against_the_elements_eV": {"In": -0.36, "Ga": -0.49, "As": -0.36, "Pd": -0.3, "Bi": -0.15}, "cells": [{"contact_face": "(001)", "contact_strains_percent": [2.1, 1.8], "area_angstrom2": 86.3, "formula": "As40Bi36Ga20In23Pd20", "electron_barrier_eV": 0.0, "hole_barrier_eV": 0.51, "interface_energy_J_per_m2": 0.57, "depth_of_the_deepest_atom_whose_bonding_differs_from_the_bulks_angstrom": 4.6, "k_mesh": [4, 4, 1], "largest_force_eV_per_angstrom": 0.064, "relaxation_settled": true, "thickest_mixed_layer_angstrom": 0.3, "contact_atoms": 56, "contact_atoms_over_3.6_angstrom_from_the_semiconductors": 37, "structure_from_the_learned_potential": {"lattice_angstrom": [[4.154, 8.308, 0.0], [-8.308, 4.154, 0.0], [-1.261, 8.222, 41.768]], "species": ["Bi", "Bi", "Bi", "Pd", "Pd", "Pd", "Pd", "Pd", "Bi", "Pd", "Bi", "Bi", "Bi", "Bi", "Bi", "In", "In", "Pd", "As", "Pd", "As", "As", "As", "In", "Ga", "Ga", "Ga", "Ga", "Ga", "As", "As", "As", "As", "As", "As", "In", "In", "In", "In", "In", "As", "As", "As", "As", "As", "Ga", "Ga", "Ga", "Ga", "Ga", "As", "As", "As", "As", "As", "In", "In", "In", "In", "In", "As", "As", "As", "As", "As", "Ga", "Ga", "Ga", "Ga", "Ga", "As", "As", "As", "As", "As", "In", "In", "In", "In", "In", "As", "As", "As", "As", "As", "Ga", "Ga", "Ga", "Ga", "Ga", "As", "As", "As", "As", "As", "In", "In", "In", "In", "In", "Bi", "Bi", "Bi", "Bi", "Bi", "Bi", "Pd", "Pd", "Pd", "Pd", "Pd", "Pd", "Bi", "Bi", "Bi", "Bi", "Bi", "Bi", "Bi", "Bi", "Bi", "Bi", "Bi", "Bi", "Pd", "Pd", "Pd", "Pd", "Pd", "Pd", "Bi", "Bi", "Bi", "Bi", "Bi", "Bi", "Bi", "Bi", "Bi"], "cartesian_positions_angstrom": [[-1.341, -1.428, -14.625], [-1.408, 5.409, -14.764], [-5.612, 4.019, -14.766], [-4.059, -0.444, -14.498], [0.095, 0.993, -14.587], [-4.076, 6.508, -14.634], [-2.1, 0.622, -12.404], [2.076, 1.886, -12.731], [0.773, 6.368, -11.949], [-1.955, 7.165, -12.552], [0.509, -0.402, -12.036], [-3.684, 4.872, -12.292], [-4.827, 1.309, -12.275], [-0.544, 3.056, -12.546], [-4.51, 8.33, -12.404], [-2.086, 2.082, -10.034], [2.138, 2.32, -10.16], [0.205, 8.167, -9.925], [-0.343, 10.556, -8.905], [-0.053, 4.262, -9.89], [-4.098, 6.28, -8.547], [0.077, 1.902, -8.537], [-4.658, 10.326, -8.825], [-1.891, 6.286, -9.987], [-4.141, 4.139, -7.273], [-4.173, 8.418, -7.284], [-0.06, -0.26, -7.25], [0.078, 4.046, -7.263], [0.024, 8.559, -7.365], [1.091, 6.17, -8.652], [-6.248, 4.121, -5.935], [2.107, 4.137, -5.874], [2.033, 8.336, -5.914], [-2.034, 4.166, -5.952], [-2.049, 8.319, -5.984], [-2.077, 10.385, -4.323], [-6.231, 6.231, -4.323], [2.077, 6.231, -4.323], [-2.077, 2.077, -4.323], [-2.077, 6.231, -4.323], [-4.154, 2.077, -2.726], [-4.154, 6.231, -2.726], [-4.154, 10.385, -2.726], [0.0, 2.077, -2.726], [0.0, 6.231, -2.726], [-4.154, 4.154, -1.363], [-4.154, 8.308, -1.363], [0.0, 0.0, -1.363], [0.0, 4.154, -1.363], [0.0, 8.308, -1.363], [-6.231, 4.154, 0.0], [2.077, 4.154, 0.0], [2.077, 8.308, 0.0], [-2.077, 4.154, 0.0], [-2.077, 8.308, 0.0], [-2.077, 10.385, 1.597], [-6.231, 6.231, 1.597], [2.077, 6.231, 1.597], [-2.077, 2.077, 1.597], [-2.077, 6.231, 1.597], [-4.154, 2.077, 3.195], [-4.154, 6.231, 3.195], [-4.154, 10.385, 3.195], [0.0, 2.077, 3.195], [0.0, 6.231, 3.195], [-4.154, 4.154, 4.557], [-4.154, 8.308, 4.557], [0.0, 0.0, 4.557], [0.0, 4.154, 4.557], [0.0, 8.308, 4.557], [-6.226, 4.156, 5.933], [2.074, 4.146, 5.925], [2.081, 8.315, 5.927], [-2.082, 4.14, 5.939], [-2.079, 8.299, 5.914], [-2.098, 6.23, 7.514], [2.076, 6.232, 7.506], [-2.07, 10.371, 7.505], [-2.082, 2.067, 7.549], [-6.232, 6.235, 7.533], [-4.148, 10.336, 9.103], [-0.008, 6.276, 9.094], [0.008, 2.051, 9.14], [-4.153, 6.267, 9.152], [-0.025, 10.352, 9.146], [4.146, 8.225, 10.461], [-4.191, 4.156, 10.441], [0.041, 4.2, 10.405], [-4.102, 8.332, 10.565], [-0.042, 8.289, 10.554], [-6.25, 4.112, 11.844], [2.074, 8.258, 11.867], [-2.058, 4.136, 11.714], [2.074, 4.177, 11.864], [-2.067, 8.287, 12.073], [-1.626, 2.11, 13.317], [-6.907, 6.228, 13.297], [1.916, 6.212, 13.519], [-1.814, 10.484, 13.629], [-2.212, 5.994, 13.513], [0.566, 3.716, 16.065], [-3.382, 2.387, 15.763], [-3.585, 9.126, 15.966], [-4.677, 5.76, 15.454], [-0.322, 7.223, 15.564], [-0.345, -0.001, 15.599], [-6.055, 3.247, 16.093], [-1.999, 4.916, 16.086], [2.173, 6.048, 16.157], [-4.163, 4.392, 17.999], [0.008, 5.782, 18.081], [-4.085, 11.059, 18.093], [-5.728, 8.848, 18.851], [-1.437, 10.289, 18.832], [-1.571, 3.463, 18.789], [-6.871, 5.313, 18.152], [1.627, 8.174, 18.204], [-2.655, 6.834, 18.248], [-4.218, 4.471, 20.893], [-0.049, 5.866, 20.939], [-4.206, 11.361, 20.925], [1.09, 9.385, 21.509], [-7.246, 6.611, 21.514], [-3.071, 7.973, 21.546], [-5.748, 9.07, 21.689], [-1.6, 10.459, 21.644], [-1.601, 3.576, 21.646], [-3.731, 3.046, 23.569], [0.424, 4.408, 23.626], [-3.734, 9.961, 23.624], [1.899, 6.904, 23.716], [-6.412, 4.131, 23.698], [-2.241, 5.522, 23.755], [-5.267, 7.653, 24.356], [-1.115, 9.068, 24.323], [-1.12, 2.101, 24.278], [-3.75, 3.231, 26.402], [0.403, 4.547, 26.482], [-3.816, 10.032, 26.482]]}, "structure_relaxed_in_r2scan": {"lattice_angstrom": [[4.154, 8.308, 0.0], [-8.308, 4.154, 0.0], [-1.255, 8.273, 41.77]], "species": ["Bi", "Bi", "Bi", "Pd", "Pd", "Pd", "Pd", "Pd", "Bi", "Pd", "Bi", "Bi", "Bi", "Bi", "Bi", "In", "In", "Pd", "As", "Pd", "As", "As", "As", "In", "Ga", "Ga", "Ga", "Ga", "Ga", "As", "As", "As", "As", "As", "As", "In", "In", "In", "In", "In", "As", "As", "As", "As", "As", "Ga", "Ga", "Ga", "Ga", "Ga", "As", "As", "As", "As", "As", "In", "In", "In", "In", "In", "As", "As", "As", "As", "As", "Ga", "Ga", "Ga", "Ga", "Ga", "As", "As", "As", "As", "As", "In", "In", "In", "In", "In", "As", "As", "As", "As", "As", "Ga", "Ga", "Ga", "Ga", "Ga", "As", "As", "As", "As", "As", "In", "In", "In", "In", "In", "Bi", "Bi", "Bi", "Bi", "Bi", "Bi", "Pd", "Pd", "Pd", "Pd", "Pd", "Pd", "Bi", "Bi", "Bi", "Bi", "Bi", "Bi", "Bi", "Bi", "Bi", "Bi", "Bi", "Bi", "Pd", "Pd", "Pd", "Pd", "Pd", "Pd", "Bi", "Bi", "Bi", "Bi", "Bi", "Bi", "Bi", "Bi", "Bi"], "cartesian_positions_angstrom": [[-1.372, -1.48, -14.647], [-1.398, 5.461, -14.825], [-5.655, 4.006, -14.719], [-4.037, -0.414, -14.461], [0.04, 0.976, -14.519], [-4.066, 6.505, -14.571], [-2.064, 0.605, -12.451], [2.082, 1.916, -12.737], [0.774, 6.374, -11.929], [-1.998, 7.174, -12.609], [0.558, -0.394, -12.008], [-3.683, 4.812, -12.298], [-4.813, 1.296, -12.293], [-0.583, 3.085, -12.558], [-4.547, 8.37, -12.387], [-2.075, 2.04, -10.057], [2.122, 2.281, -10.149], [0.206, 8.172, -9.867], [-0.334, 10.589, -8.91], [-0.056, 4.259, -9.897], [-4.09, 6.276, -8.541], [0.06, 1.894, -8.505], [-4.692, 10.322, -8.831], [-1.908, 6.293, -10.047], [-4.136, 4.131, -7.269], [-4.177, 8.421, -7.294], [-0.062, -0.279, -7.249], [0.078, 4.051, -7.265], [0.018, 8.588, -7.358], [1.065, 6.161, -8.624], [-6.249, 4.127, -5.928], [2.108, 4.137, -5.87], [2.025, 8.335, -5.911], [-2.03, 4.166, -5.942], [-2.055, 8.322, -5.98], [-2.077, 10.385, -4.323], [-6.231, 6.231, -4.323], [2.077, 6.231, -4.323], [-2.077, 2.077, -4.323], [-2.077, 6.231, -4.323], [-4.154, 2.077, -2.726], [-4.154, 6.231, -2.726], [-4.154, 10.385, -2.726], [0.0, 2.077, -2.726], [0.0, 6.231, -2.726], [-4.154, 4.154, -1.363], [-4.154, 8.308, -1.363], [0.0, 0.0, -1.363], [0.0, 4.154, -1.363], [0.0, 8.308, -1.363], [-6.231, 4.154, 0.0], [2.077, 4.154, 0.0], [2.077, 8.308, 0.0], [-2.077, 4.154, 0.0], [-2.077, 8.308, 0.0], [-2.077, 10.385, 1.597], [-6.231, 6.231, 1.597], [2.077, 6.231, 1.597], [-2.077, 2.077, 1.597], [-2.077, 6.231, 1.597], [-4.154, 2.077, 3.195], [-4.154, 6.231, 3.195], [-4.154, 10.385, 3.195], [0.0, 2.077, 3.195], [0.0, 6.231, 3.195], [-4.154, 4.154, 4.557], [-4.154, 8.308, 4.557], [0.0, 0.0, 4.557], [0.0, 4.154, 4.557], [0.0, 8.308, 4.557], [-6.227, 4.156, 5.925], [2.072, 4.146, 5.916], [2.08, 8.315, 5.918], [-2.082, 4.141, 5.928], [-2.079, 8.301, 5.907], [-2.098, 6.23, 7.512], [2.069, 6.23, 7.503], [-2.074, 10.372, 7.506], [-2.076, 2.067, 7.546], [-6.238, 6.234, 7.534], [-4.157, 10.328, 9.09], [-0.012, 6.283, 9.087], [0.003, 2.053, 9.142], [-4.155, 6.264, 9.138], [-0.022, 10.352, 9.129], [4.137, 8.217, 10.456], [-4.196, 4.153, 10.427], [0.033, 4.209, 10.408], [-4.113, 8.324, 10.558], [-0.046, 8.299, 10.554], [-6.251, 4.121, 11.814], [2.072, 8.252, 11.857], [-2.075, 4.141, 11.707], [2.064, 4.179, 11.851], [-2.082, 8.294, 12.044], [-1.625, 2.113, 13.314], [-6.929, 6.223, 13.289], [1.911, 6.2, 13.533], [-1.898, 10.497, 13.615], [-2.216, 6.009, 13.509], [0.569, 3.711, 16.049], [-3.356, 2.364, 15.827], [-3.553, 9.095, 15.978], [-4.698, 5.756, 15.5], [-0.326, 7.205, 15.548], [-0.342, -0.026, 15.534], [-6.033, 3.222, 16.087], [-2.018, 4.901, 16.058], [2.185, 6.044, 16.183], [-4.146, 4.338, 18.003], [0.004, 5.759, 18.025], [-4.05, 11.09, 18.002], [-5.726, 8.898, 18.862], [-1.464, 10.308, 18.86], [-1.552, 3.46, 18.861], [-6.843, 5.326, 18.156], [1.651, 8.138, 18.232], [-2.63, 6.768, 18.331], [-4.231, 4.47, 20.898], [-0.053, 5.888, 20.903], [-4.193, 11.351, 20.868], [1.105, 9.371, 21.555], [-7.235, 6.601, 21.522], [-3.056, 7.931, 21.573], [-5.732, 9.056, 21.721], [-1.588, 10.426, 21.696], [-1.59, 3.564, 21.711], [-3.76, 3.082, 23.548], [0.409, 4.456, 23.579], [-3.748, 10.009, 23.587], [1.883, 6.936, 23.677], [-6.424, 4.174, 23.669], [-2.257, 5.565, 23.736], [-5.271, 7.68, 24.384], [-1.132, 9.089, 24.348], [-1.148, 2.135, 24.328], [-3.743, 3.187, 26.397], [0.43, 4.572, 26.456], [-3.814, 10.084, 26.45]]}}, {"contact_face": "(20-1)", "contact_strains_percent": [6.2, -0.1], "area_angstrom2": 103.5, "formula": "As48Bi42Ga24In31Pd24", "electron_barrier_eV": 0.13, "hole_barrier_eV": 0.38, "interface_energy_J_per_m2": 0.57, "k_mesh": [4, 2, 1], "largest_force_eV_per_angstrom": 0.064, "relaxation_settled": true, "thickest_mixed_layer_angstrom": 0.0, "contact_atoms": 66, "contact_atoms_over_3.6_angstrom_from_the_semiconductors": 44, "structure_from_the_learned_potential": {"lattice_angstrom": [[-8.308, 0.0, 0.0], [-4.154, -12.462, 0.0], [4.863, 5.201, 42.301]], "species": ["Bi", "Bi", "Bi", "Bi", "Bi", "Bi", "Pd", "Pd", "Bi", "Bi", "Pd", "Bi", "Pd", "Bi", "Pd", "Bi", "Pd", "Bi", "In", "In", "In", "In", "In", "In", "As", "As", "As", "As", "As", "As", "Ga", "Ga", "Ga", "Ga", "Ga", "Ga", "As", "As", "As", "As", "As", "As", "In", "In", "In", "In", "In", "In", "As", "As", "As", "As", "As", "As", "Ga", "Ga", "Ga", "Ga", "Ga", "Ga", "As", "As", "As", "As", "As", "As", "In", "In", "In", "In", "In", "In", "As", "As", "As", "As", "As", "As", "Ga", "Ga", "Ga", "Ga", "Ga", "Ga", "As", "As", "As", "As", "As", "As", "In", "In", "In", "In", "In", "In", "As", "As", "As", "As", "As", "As", "Ga", "Ga", "Ga", "Ga", "Ga", "Ga", "As", "As", "As", "As", "As", "As", "In", "In", "In", "In", "In", "In", "In", "Bi", "Pd", "Pd", "Bi", "Bi", "Pd", "Pd", "Pd", "Bi", "Bi", "Bi", "Pd", "Bi", "Bi", "Bi", "Bi", "Bi", "Bi", "Bi", "Bi", "Bi", "Pd", "Pd", "Pd", "Pd", "Pd", "Pd", "Bi", "Bi", "Bi", "Bi", "Bi", "Bi", "Bi", "Bi", "Bi", "Bi", "Bi", "Bi", "Pd", "Pd", "Pd", "Pd", "Pd", "Pd", "Bi", "Bi", "Bi"], "cartesian_positions_angstrom": [[-8.494, -8.865, -14.885], [-1.542, -4.477, -15.087], [-2.967, -0.278, -14.824], [-6.189, -5.745, -14.914], [-4.94, -10.001, -14.784], [-7.64, -1.68, -14.849], [-8.524, -6.406, -13.474], [-1.678, -2.219, -13.327], [-3.061, -7.141, -13.17], [-4.374, -3.346, -13.106], [-7.251, -10.618, -12.982], [-10.048, -11.534, -12.738], [-9.343, -8.722, -12.106], [-6.439, -7.954, -12.234], [-2.083, -4.687, -12.182], [-5.186, -12.353, -12.001], [-3.853, -0.823, -12.001], [-7.618, -4.099, -12.04], [-10.137, -6.614, -10.331], [-2.049, -2.569, -10.443], [-6.021, -1.684, -10.472], [-6.616, -10.288, -10.275], [-10.506, -10.002, -10.128], [-6.246, -5.965, -10.043], [-8.226, -2.027, -8.863], [-4.008, -6.236, -8.732], [-4.375, -10.321, -8.743], [-4.053, -2.121, -8.713], [-8.313, -6.254, -8.494], [-8.477, -10.404, -8.496], [-8.338, -8.32, -7.155], [-8.242, -4.065, -7.318], [-4.225, -8.275, -7.32], [-4.078, -4.176, -7.31], [-4.135, -0.08, -7.253], [-0.026, 0.008, -7.393], [-10.466, -8.312, -5.904], [-2.016, -4.128, -5.933], [-6.236, -8.308, -5.886], [-6.171, -4.152, -5.944], [-6.264, -0.016, -5.958], [-2.049, -0.007, -5.932], [-10.385, -10.385, -4.323], [-2.077, -6.231, -4.323], [-6.231, -10.385, -4.323], [-6.231, -6.231, -4.323], [-6.231, -2.077, -4.323], [-2.077, -2.077, -4.323], [-8.308, -10.385, -2.726], [-8.308, -6.231, -2.726], [-4.154, -10.385, -2.726], [-4.154, -6.231, -2.726], [-4.154, -2.077, -2.726], [-8.308, -2.077, -2.726], [-8.308, -8.308, -1.363], [-8.308, -4.154, -1.363], [-4.154, -8.308, -1.363], [-4.154, -4.154, -1.363], [-4.154, 0.0, -1.363], [0.0, 0.0, -1.363], [-10.385, -8.308, 0.0], [-2.077, -4.154, 0.0], [-6.231, -8.308, 0.0], [-6.231, -4.154, 0.0], [-6.231, 0.0, 0.0], [-2.077, 0.0, 0.0], [-10.385, -10.385, 1.597], [-2.077, -6.231, 1.597], [-6.231, -10.385, 1.597], [-6.231, -6.231, 1.597], [-6.231, -2.077, 1.597], [-2.077, -2.077, 1.597], [-8.308, -10.385, 3.195], [-8.308, -6.231, 3.195], [-4.154, -10.385, 3.195], [-4.154, -6.231, 3.195], [-4.154, -2.077, 3.195], [-8.308, -2.077, 3.195], [-8.308, -8.308, 4.557], [-8.308, -4.154, 4.557], [-4.154, -8.308, 4.557], [-4.154, -4.154, 4.557], [-4.154, 0.0, 4.557], [0.0, 0.0, 4.557], [-10.386, -8.309, 5.933], [-2.079, -4.159, 5.922], [-6.232, -8.332, 5.935], [-6.227, -4.149, 5.912], [-6.227, -0.004, 5.925], [-2.08, -0.002, 5.933], [-6.234, -6.228, 7.49], [-6.218, -2.082, 7.519], [-2.098, -2.086, 7.519], [-10.403, -10.391, 7.524], [-10.374, -6.226, 7.529], [-6.236, -10.402, 7.559], [-8.31, -2.11, 9.083], [-4.169, -6.184, 9.107], [-8.28, -6.253, 9.113], [-8.339, -10.438, 9.15], [-4.146, -10.388, 9.152], [-4.16, -2.096, 9.163], [-4.1, -8.244, 10.446], [-0.021, -0.061, 10.457], [-8.294, -4.169, 10.456], [-8.274, -8.347, 10.463], [-4.14, -4.162, 10.544], [-4.204, -0.04, 10.556], [-10.335, -8.144, 11.83], [-6.155, -8.381, 11.86], [-6.234, -12.402, 11.856], [-2.033, -4.077, 11.882], [-6.319, -0.125, 11.933], [-6.254, -4.117, 11.939], [-10.882, -10.328, 13.246], [-6.73, -6.281, 13.318], [-5.434, -10.456, 13.502], [-2.083, -1.928, 13.522], [-7.133, -2.157, 13.55], [-9.963, -6.031, 13.58], [-8.225, -9.297, 14.233], [-3.936, -3.55, 15.296], [-8.121, -6.878, 15.44], [-8.834, -2.608, 15.557], [-9.342, -11.907, 15.608], [-2.672, -7.937, 15.766], [-6.668, -10.887, 15.824], [-3.019, -1.151, 16.424], [-1.938, -5.205, 16.334], [-7.073, -4.471, 16.511], [-0.344, -0.012, 16.503], [-6.031, -8.348, 16.678], [-8.794, -9.403, 17.067], [-1.885, -3.04, 18.097], [-5.344, -1.728, 18.22], [-4.077, -5.864, 18.264], [-11.19, -10.1, 18.378], [-9.016, -6.911, 18.322], [-7.398, -11.45, 18.505], [-0.066, -0.42, 19.858], [-5.675, -8.632, 19.934], [-6.981, -4.478, 19.849], [-9.769, -11.958, 20.027], [-2.896, -7.751, 20.063], [-4.176, -3.598, 19.988], [-6.359, -2.033, 21.189], [-3.635, -10.353, 21.202], [-5.024, -6.14, 21.18], [-3.564, -1.157, 21.289], [-9.126, -9.396, 21.176], [-2.21, -5.228, 21.258], [-8.679, -2.598, 22.801], [-5.93, -10.922, 22.8], [-7.308, -6.748, 22.806], [-10.68, -12.222, 22.914], [-3.8, -8.058, 22.929], [-5.176, -3.928, 22.946], [-3.329, -1.281, 24.56], [-8.891, -9.522, 24.462], [-1.986, -5.41, 24.522], [-0.519, -0.343, 24.522], [-6.108, -8.628, 24.526], [-7.519, -4.515, 24.533], [-1.325, -2.928, 25.778], [-6.805, -11.176, 25.672], [-8.296, -7.064, 25.773], [-6.83, -2.03, 25.79], [-4.054, -10.278, 25.831], [-5.567, -6.138, 25.867]]}, "structure_relaxed_in_r2scan": {"lattice_angstrom": [[-8.308, 0.0, 0.0], [-4.154, -12.462, 0.0], [4.897, 5.169, 42.391]], "species": ["Bi", "Bi", "Bi", "Bi", "Bi", "Bi", "Pd", "Pd", "Bi", "Bi", "Pd", "Bi", "Pd", "Bi", "Pd", "Bi", "Pd", "Bi", "In", "In", "In", "In", "In", "In", "As", "As", "As", "As", "As", "As", "Ga", "Ga", "Ga", "Ga", "Ga", "Ga", "As", "As", "As", "As", "As", "As", "In", "In", "In", "In", "In", "In", "As", "As", "As", "As", "As", "As", "Ga", "Ga", "Ga", "Ga", "Ga", "Ga", "As", "As", "As", "As", "As", "As", "In", "In", "In", "In", "In", "In", "As", "As", "As", "As", "As", "As", "Ga", "Ga", "Ga", "Ga", "Ga", "Ga", "As", "As", "As", "As", "As", "As", "In", "In", "In", "In", "In", "In", "As", "As", "As", "As", "As", "As", "Ga", "Ga", "Ga", "Ga", "Ga", "Ga", "As", "As", "As", "As", "As", "As", "In", "In", "In", "In", "In", "In", "In", "Bi", "Pd", "Pd", "Bi", "Bi", "Pd", "Pd", "Pd", "Bi", "Bi", "Bi", "Pd", "Bi", "Bi", "Bi", "Bi", "Bi", "Bi", "Bi", "Bi", "Bi", "Pd", "Pd", "Pd", "Pd", "Pd", "Pd", "Bi", "Bi", "Bi", "Bi", "Bi", "Bi", "Bi", "Bi", "Bi", "Bi", "Bi", "Bi", "Pd", "Pd", "Pd", "Pd", "Pd", "Pd", "Bi", "Bi", "Bi"], "cartesian_positions_angstrom": [[-8.426, -8.869, -14.895], [-1.471, -4.474, -15.08], [-2.892, -0.22, -14.858], [-6.201, -5.758, -14.993], [-4.984, -9.964, -14.887], [-7.721, -1.722, -14.911], [-8.489, -6.404, -13.446], [-1.722, -2.22, -13.354], [-3.053, -7.136, -13.23], [-4.425, -3.371, -13.188], [-7.238, -10.601, -12.963], [-9.997, -11.511, -12.78], [-9.313, -8.728, -12.118], [-6.396, -7.935, -12.234], [-2.094, -4.681, -12.188], [-5.238, -12.367, -11.968], [-3.871, -0.845, -12.044], [-7.602, -4.149, -11.984], [-10.138, -6.625, -10.359], [-2.092, -2.551, -10.457], [-6.022, -1.697, -10.489], [-6.597, -10.248, -10.264], [-10.506, -10.026, -10.157], [-6.219, -5.997, -10.013], [-8.246, -2.035, -8.865], [-3.982, -6.232, -8.696], [-4.36, -10.325, -8.726], [-4.077, -2.122, -8.695], [-8.313, -6.258, -8.491], [-8.478, -10.398, -8.498], [-8.336, -8.322, -7.157], [-8.254, -4.064, -7.323], [-4.211, -8.277, -7.311], [-4.092, -4.172, -7.294], [-4.145, -0.077, -7.256], [-0.029, -0.006, -7.392], [-10.457, -8.313, -5.897], [-2.021, -4.13, -5.926], [-6.234, -8.307, -5.884], [-6.186, -4.154, -5.936], [-6.269, -0.013, -5.954], [-2.057, -0.004, -5.931], [-10.385, -10.385, -4.323], [-2.077, -6.231, -4.323], [-6.231, -10.385, -4.323], [-6.231, -6.231, -4.323], [-6.231, -2.077, -4.323], [-2.077, -2.077, -4.323], [-8.308, -10.385, -2.726], [-8.308, -6.231, -2.726], [-4.154, -10.385, -2.726], [-4.154, -6.231, -2.726], [-4.154, -2.077, -2.726], [-8.308, -2.077, -2.726], [-8.308, -8.308, -1.363], [-8.308, -4.154, -1.363], [-4.154, -8.308, -1.363], [-4.154, -4.154, -1.363], [-4.154, 0.0, -1.363], [0.0, 0.0, -1.363], [-10.385, -8.308, 0.0], [-2.077, -4.154, 0.0], [-6.231, -8.308, 0.0], [-6.231, -4.154, 0.0], [-6.231, 0.0, 0.0], [-2.077, 0.0, 0.0], [-10.385, -10.385, 1.597], [-2.077, -6.231, 1.597], [-6.231, -10.385, 1.597], [-6.231, -6.231, 1.597], [-6.231, -2.077, 1.597], [-2.077, -2.077, 1.597], [-8.308, -10.385, 3.195], [-8.308, -6.231, 3.195], [-4.154, -10.385, 3.195], [-4.154, -6.231, 3.195], [-4.154, -2.077, 3.195], [-8.308, -2.077, 3.195], [-8.308, -8.308, 4.557], [-8.308, -4.154, 4.557], [-4.154, -8.308, 4.557], [-4.154, -4.154, 4.557], [-4.154, 0.0, 4.557], [0.0, 0.0, 4.557], [-10.386, -8.307, 5.929], [-2.078, -4.157, 5.916], [-6.232, -8.329, 5.933], [-6.228, -4.148, 5.908], [-6.227, -0.004, 5.921], [-2.079, 0.0, 5.93], [-6.238, -6.224, 7.492], [-6.214, -2.084, 7.519], [-2.1, -2.088, 7.52], [-10.394, -10.391, 7.521], [-10.372, -6.222, 7.526], [-6.229, -10.402, 7.56], [-8.309, -2.117, 9.079], [-4.166, -6.181, 9.092], [-8.287, -6.244, 9.12], [-8.332, -10.432, 9.144], [-4.137, -10.401, 9.145], [-4.159, -2.093, 9.156], [-4.1, -8.25, 10.423], [-0.016, -0.075, 10.464], [-8.295, -4.162, 10.477], [-8.272, -8.34, 10.465], [-4.153, -4.162, 10.541], [-4.206, -0.036, 10.552], [-10.348, -8.142, 11.823], [-6.145, -8.36, 11.832], [-6.241, -12.395, 11.837], [-2.054, -4.048, 11.89], [-6.309, -0.122, 11.926], [-6.246, -4.095, 11.943], [-10.892, -10.326, 13.27], [-6.727, -6.271, 13.326], [-5.436, -10.435, 13.489], [-2.075, -1.899, 13.552], [-7.124, -2.145, 13.606], [-9.965, -6.032, 13.574], [-8.177, -9.292, 14.236], [-4.014, -3.587, 15.264], [-8.131, -6.872, 15.45], [-8.87, -2.632, 15.596], [-9.365, -11.864, 15.581], [-2.672, -7.973, 15.729], [-6.637, -10.937, 15.825], [-3.05, -1.194, 16.326], [-1.986, -5.221, 16.279], [-7.063, -4.479, 16.564], [-0.31, -0.039, 16.632], [-5.998, -8.382, 16.683], [-8.779, -9.387, 17.013], [-1.966, -3.064, 18.092], [-5.325, -1.716, 18.218], [-4.078, -5.856, 18.26], [-11.153, -10.088, 18.406], [-9.063, -6.915, 18.307], [-7.455, -11.491, 18.444], [-0.108, -0.402, 19.879], [-5.681, -8.614, 19.917], [-7.076, -4.488, 19.878], [-9.785, -11.941, 20.091], [-2.902, -7.73, 20.105], [-4.215, -3.593, 20.01], [-6.348, -2.026, 21.147], [-3.607, -10.32, 21.183], [-5.056, -6.12, 21.123], [-3.547, -1.145, 21.306], [-9.119, -9.396, 21.259], [-2.212, -5.218, 21.293], [-8.664, -2.593, 22.829], [-5.881, -10.898, 22.84], [-7.296, -6.731, 22.858], [-10.721, -12.241, 22.915], [-3.849, -8.029, 22.91], [-5.205, -3.918, 22.923], [-3.357, -1.295, 24.513], [-8.908, -9.536, 24.504], [-1.955, -5.425, 24.473], [-0.538, -0.362, 24.572], [-6.129, -8.624, 24.593], [-7.51, -4.497, 24.594], [-1.319, -2.926, 25.71], [-6.784, -11.206, 25.629], [-8.231, -7.066, 25.766], [-6.798, -1.988, 25.803], [-4.052, -10.282, 25.848], [-5.522, -6.078, 25.857]]}}, {"contact_face": "(100)", "contact_strains_percent": [2.8, 2.4], "area_angstrom2": 103.5, "formula": "As54Bi47Ga24In31Pd25", "electron_barrier_eV": 0.1, "hole_barrier_eV": 0.42, "interface_energy_J_per_m2": 0.68, "rough_electron_barriers_at_the_semiconductors_upper_and_lower_faces_from_the_field_in_its_middle_eV": [0.26, -0.05], "k_mesh": [4, 2, 1], "largest_force_eV_per_angstrom": 0.047, "relaxation_settled": true, "thickest_mixed_layer_angstrom": 0.6, "contact_atoms": 72, "contact_atoms_over_3.6_angstrom_from_the_semiconductors": 53, "structure_from_the_learned_potential": {"lattice_angstrom": [[4.154, 4.154, 0.0], [-12.462, 12.462, 0.0], [1.965, -2.086, 45.837]], "species": ["Bi", "Bi", "Bi", "Bi", "Pd", "Pd", "Pd", "Pd", "Pd", "Pd", "Pd", "Pd", "Bi", "Bi", "Bi", "Bi", "Bi", "Bi", "Bi", "Bi", "Pd", "As", "As", "As", "As", "As", "As", "In", "In", "In", "In", "In", "In", "As", "As", "As", "As", "As", "As", "Ga", "Ga", "Ga", "Ga", "Ga", "Ga", "As", "As", "As", "As", "As", "As", "In", "In", "In", "In", "In", "In", "As", "As", "As", "As", "As", "As", "Ga", "Ga", "Ga", "Ga", "Ga", "Ga", "As", "As", "As", "As", "As", "As", "In", "In", "In", "In", "In", "In", "As", "As", "As", "As", "As", "As", "Ga", "Ga", "Ga", "Ga", "Ga", "Ga", "As", "As", "As", "As", "As", "As", "In", "In", "In", "In", "In", "In", "As", "As", "As", "As", "As", "As", "Ga", "Ga", "Ga", "Ga", "Ga", "Ga", "As", "As", "As", "As", "As", "As", "In", "In", "In", "In", "In", "In", "Bi", "Bi", "Bi", "In", "Bi", "Bi", "Pd", "Bi", "Bi", "Pd", "Pd", "Pd", "Pd", "Pd", "Pd", "Pd", "Bi", "Bi", "Bi", "Bi", "Bi", "Bi", "Bi", "Bi", "Bi", "Bi", "Bi", "Bi", "Bi", "Bi", "Bi", "Bi", "Pd", "Pd", "Pd", "Pd", "Pd", "Pd", "Pd", "Pd", "Bi", "Bi", "Bi", "Bi", "Bi", "Bi", "Bi", "Bi", "Bi", "Bi", "Bi", "Bi"], "cartesian_positions_angstrom": [[-6.466, 13.935, -17.35], [-3.488, 10.799, -17.32], [2.946, 4.749, -17.252], [-0.173, 7.836, -17.189], [1.018, 2.766, -16.482], [-8.421, 12.084, -16.367], [-2.194, 5.856, -16.374], [-5.357, 8.914, -16.242], [-11.331, 12.207, -15.984], [-8.291, 9.065, -15.936], [-5.2, 6.019, -15.894], [-1.912, 2.922, -15.772], [-9.104, 14.461, -14.996], [0.244, 5.136, -15.092], [-2.904, 8.219, -14.94], [-6.166, 11.305, -14.881], [0.08, 1.607, -14.094], [-9.734, 10.822, -14.193], [-6.682, 7.61, -14.103], [-3.282, 4.689, -13.979], [1.72, 6.284, -12.95], [1.059, 4.021, -12.054], [-6.957, 12.553, -11.887], [-2.89, 8.371, -11.86], [-9.437, 12.548, -11.824], [-5.358, 8.4, -11.702], [-1.399, 4.188, -11.726], [2.103, 2.152, -10.296], [-10.327, 10.448, -10.295], [-6.217, 6.268, -10.276], [-6.213, 10.548, -10.274], [2.019, 6.134, -10.254], [-2.126, 6.358, -10.248], [-0.008, 1.981, -8.705], [-8.275, 14.637, -8.677], [-4.14, 10.476, -8.657], [-8.282, 10.325, -8.655], [-0.032, 6.276, -8.652], [-4.173, 6.164, -8.629], [-8.293, 8.322, -7.224], [-8.298, 12.471, -7.361], [-4.144, 4.147, -7.22], [-4.158, 8.324, -7.34], [0.009, -0.001, -7.229], [-0.02, 4.127, -7.359], [-6.25, 12.469, -5.927], [-10.349, 12.468, -5.93], [-2.1, 8.305, -5.926], [-6.197, 8.312, -5.914], [2.046, 4.152, -5.94], [-2.047, 4.144, -5.921], [-6.231, 10.385, -4.323], [-10.385, 10.385, -4.323], [-2.077, 6.231, -4.323], [-6.231, 6.231, -4.323], [2.077, 2.077, -4.323], [-2.077, 2.077, -4.323], [-4.154, 10.385, -2.726], [-8.308, 10.385, -2.726], [0.0, 6.231, -2.726], [-4.154, 6.231, -2.726], [-8.308, 14.54, -2.726], [0.0, 2.077, -2.726], [-8.308, 8.308, -1.363], [-8.308, 12.462, -1.363], [-4.154, 4.154, -1.363], [-4.154, 8.308, -1.363], [0.0, 0.0, -1.363], [0.0, 4.154, -1.363], [-6.231, 12.462, 0.0], [-10.385, 12.462, 0.0], [-2.077, 8.308, 0.0], [-6.231, 8.308, 0.0], [2.077, 4.154, 0.0], [-2.077, 4.154, 0.0], [-6.231, 10.385, 1.597], [-10.385, 10.385, 1.597], [-2.077, 6.231, 1.597], [-6.231, 6.231, 1.597], [2.077, 2.077, 1.597], [-2.077, 2.077, 1.597], [-4.154, 10.385, 3.195], [-8.308, 10.385, 3.195], [0.0, 6.231, 3.195], [-4.154, 6.231, 3.195], [-8.308, 14.54, 3.195], [0.0, 2.077, 3.195], [-8.308, 8.308, 4.557], [-8.308, 12.462, 4.557], [-4.154, 4.154, 4.557], [-4.154, 8.308, 4.557], [0.0, 0.0, 4.557], [0.0, 4.154, 4.557], [-6.237, 12.469, 5.922], [-10.388, 12.462, 5.931], [-2.072, 8.292, 5.918], [-6.229, 8.303, 5.921], [2.078, 4.146, 5.928], [-2.075, 4.139, 5.929], [-6.176, 6.216, 7.508], [-6.275, 10.388, 7.511], [-2.095, 6.218, 7.522], [-2.047, 2.063, 7.536], [-6.235, 14.54, 7.534], [2.042, 2.074, 7.537], [-4.144, 10.374, 9.025], [0.0, 6.202, 9.093], [-8.328, 14.549, 9.116], [-8.326, 10.382, 9.152], [-4.136, 6.208, 9.167], [-0.001, 2.067, 9.188], [-4.137, 12.381, 10.436], [-4.155, 8.374, 10.44], [-8.321, 12.504, 10.494], [0.01, 8.222, 10.493], [0.003, 4.188, 10.519], [-8.333, 16.569, 10.543], [-6.206, 12.398, 11.805], [-6.219, 8.321, 11.827], [-2.091, 8.308, 11.827], [2.05, 4.168, 11.926], [-2.07, 4.074, 11.92], [-10.397, 12.472, 11.925], [-9.832, 10.329, 13.3], [-5.495, 6.245, 13.264], [-6.927, 10.365, 13.332], [-2.542, 6.21, 13.359], [1.427, 2.076, 13.479], [-1.625, 2.053, 13.622], [-0.23, 7.102, 15.169], [3.394, 3.575, 15.392], [-3.333, 10.251, 15.526], [-6.312, 13.424, 15.802], [-0.152, 3.77, 16.184], [-6.653, 9.854, 16.422], [1.96, 5.819, 16.432], [-3.527, 6.66, 16.412], [-9.78, 12.884, 16.523], [-1.365, 8.845, 17.148], [-4.471, 12.044, 17.31], [-7.558, 15.143, 17.588], [-1.077, 5.97, 17.717], [1.975, 2.867, 17.827], [-4.305, 8.994, 17.858], [-7.387, 12.17, 17.935], [-3.032, 3.762, 18.303], [-0.26, 1.027, 18.437], [-6.246, 6.99, 18.591], [-9.303, 10.21, 18.803], [0.525, 4.557, 19.618], [-2.449, 7.656, 19.61], [-5.567, 10.816, 19.703], [-8.847, 13.898, 19.73], [-1.555, 2.45, 21.399], [-4.635, 5.524, 21.424], [-7.754, 8.639, 21.512], [-10.964, 11.746, 21.495], [-0.888, 6.172, 22.508], [-3.982, 9.299, 22.515], [-7.129, 12.427, 22.541], [2.182, 3.089, 22.532], [-2.876, 4.206, 23.253], [-5.944, 7.292, 23.258], [-9.115, 10.437, 23.265], [0.188, 1.116, 23.264], [1.477, 5.468, 23.926], [-1.606, 8.55, 23.891], [-4.754, 11.66, 23.928], [-7.904, 14.792, 23.949], [-0.526, 3.482, 24.704], [-3.593, 6.568, 24.694], [-6.739, 9.658, 24.691], [-9.908, 12.802, 24.676], [0.166, 7.258, 25.726], [-2.927, 10.345, 25.696], [-6.072, 13.477, 25.713], [3.23, 4.125, 25.726], [-2.008, 5.12, 27.661], [-5.069, 8.198, 27.667], [-8.17, 11.333, 27.564], [1.073, 1.961, 27.56]]}, "structure_relaxed_in_r2scan": {"lattice_angstrom": [[4.154, 4.154, 0.0], [-12.462, 12.462, 0.0], [1.925, -2.149, 45.731]], "species": ["Bi", "Bi", "Bi", "Bi", "Pd", "Pd", "Pd", "Pd", "Pd", "Pd", "Pd", "Pd", "Bi", "Bi", "Bi", "Bi", "Bi", "Bi", "Bi", "Bi", "Pd", "As", "As", "As", "As", "As", "As", "In", "In", "In", "In", "In", "In", "As", "As", "As", "As", "As", "As", "Ga", "Ga", "Ga", "Ga", "Ga", "Ga", "As", "As", "As", "As", "As", "As", "In", "In", "In", "In", "In", "In", "As", "As", "As", "As", "As", "As", "Ga", "Ga", "Ga", "Ga", "Ga", "Ga", "As", "As", "As", "As", "As", "As", "In", "In", "In", "In", "In", "In", "As", "As", "As", "As", "As", "As", "Ga", "Ga", "Ga", "Ga", "Ga", "Ga", "As", "As", "As", "As", "As", "As", "In", "In", "In", "In", "In", "In", "As", "As", "As", "As", "As", "As", "Ga", "Ga", "Ga", "Ga", "Ga", "Ga", "As", "As", "As", "As", "As", "As", "In", "In", "In", "In", "In", "In", "Bi", "Bi", "Bi", "In", "Bi", "Bi", "Pd", "Bi", "Bi", "Pd", "Pd", "Pd", "Pd", "Pd", "Pd", "Pd", "Bi", "Bi", "Bi", "Bi", "Bi", "Bi", "Bi", "Bi", "Bi", "Bi", "Bi", "Bi", "Bi", "Bi", "Bi", "Bi", "Pd", "Pd", "Pd", "Pd", "Pd", "Pd", "Pd", "Pd", "Bi", "Bi", "Bi", "Bi", "Bi", "Bi", "Bi", "Bi", "Bi", "Bi", "Bi", "Bi"], "cartesian_positions_angstrom": [[-6.461, 14.005, -17.336], [-3.482, 10.904, -17.312], [2.922, 4.71, -17.232], [-0.216, 7.793, -17.217], [0.993, 2.757, -16.429], [-8.369, 12.147, -16.331], [-2.231, 5.83, -16.371], [-5.32, 8.976, -16.313], [-11.258, 12.356, -16.004], [-8.236, 9.227, -15.902], [-5.145, 6.096, -15.911], [-1.864, 2.944, -15.768], [-8.989, 14.524, -14.987], [0.238, 5.197, -15.087], [-2.87, 8.241, -14.961], [-6.024, 11.372, -14.913], [0.067, 1.68, -14.024], [-9.793, 10.921, -14.184], [-6.645, 7.667, -14.151], [-3.392, 4.563, -14.073], [1.722, 6.206, -12.848], [1.003, 3.927, -12.121], [-6.94, 12.479, -11.872], [-2.906, 8.327, -11.849], [-9.424, 12.498, -11.768], [-5.389, 8.369, -11.68], [-1.45, 4.221, -11.798], [2.09, 2.156, -10.314], [-10.332, 10.382, -10.298], [-6.237, 6.226, -10.292], [-6.224, 10.505, -10.229], [2.037, 6.267, -10.203], [-2.138, 6.327, -10.232], [0.013, 1.982, -8.678], [-8.284, 14.62, -8.686], [-4.137, 10.461, -8.634], [-8.301, 10.301, -8.63], [-0.044, 6.255, -8.634], [-4.193, 6.138, -8.624], [-8.303, 8.304, -7.207], [-8.313, 12.46, -7.363], [-4.152, 4.132, -7.216], [-4.164, 8.306, -7.344], [0.002, -0.017, -7.236], [-0.01, 4.115, -7.339], [-6.262, 12.466, -5.925], [-10.362, 12.466, -5.931], [-2.105, 8.301, -5.925], [-6.204, 8.31, -5.912], [2.051, 4.152, -5.933], [-2.053, 4.145, -5.922], [-6.231, 10.385, -4.323], [-10.385, 10.385, -4.323], [-2.077, 6.231, -4.323], [-6.231, 6.231, -4.323], [2.077, 2.077, -4.323], [-2.077, 2.077, -4.323], [-4.154, 10.385, -2.726], [-8.308, 10.385, -2.726], [0.0, 6.231, -2.726], [-4.154, 6.231, -2.726], [-8.308, 14.54, -2.726], [0.0, 2.077, -2.726], [-8.308, 8.308, -1.363], [-8.308, 12.462, -1.363], [-4.154, 4.154, -1.363], [-4.154, 8.308, -1.363], [0.0, 0.0, -1.363], [0.0, 4.154, -1.363], [-6.231, 12.462, 0.0], [-10.385, 12.462, 0.0], [-2.077, 8.308, 0.0], [-6.231, 8.308, 0.0], [2.077, 4.154, 0.0], [-2.077, 4.154, 0.0], [-6.231, 10.385, 1.597], [-10.385, 10.385, 1.597], [-2.077, 6.231, 1.597], [-6.231, 6.231, 1.597], [2.077, 2.077, 1.597], [-2.077, 2.077, 1.597], [-4.154, 10.385, 3.195], [-8.308, 10.385, 3.195], [0.0, 6.231, 3.195], [-4.154, 6.231, 3.195], [-8.308, 14.54, 3.195], [0.0, 2.077, 3.195], [-8.308, 8.308, 4.557], [-8.308, 12.462, 4.557], [-4.154, 4.154, 4.557], [-4.154, 8.308, 4.557], [0.0, 0.0, 4.557], [0.0, 4.154, 4.557], [-6.236, 12.472, 5.917], [-10.387, 12.463, 5.928], [-2.074, 8.295, 5.909], [-6.23, 8.308, 5.917], [2.078, 4.141, 5.923], [-2.076, 4.134, 5.922], [-6.178, 6.217, 7.504], [-6.279, 10.394, 7.512], [-2.096, 6.218, 7.512], [-2.045, 2.054, 7.537], [-6.226, 14.541, 7.538], [2.048, 2.072, 7.546], [-4.146, 10.379, 9.018], [-0.007, 6.2, 9.078], [-8.318, 14.539, 9.122], [-8.323, 10.388, 9.164], [-4.136, 6.201, 9.153], [-0.002, 2.055, 9.19], [-4.143, 12.38, 10.441], [-4.153, 8.368, 10.424], [-8.312, 12.505, 10.526], [0.005, 8.216, 10.49], [-0.018, 4.187, 10.509], [-8.326, 16.558, 10.553], [-6.189, 12.416, 11.829], [-6.213, 8.312, 11.794], [-2.092, 8.309, 11.804], [2.032, 4.164, 11.893], [-2.088, 4.073, 11.911], [-10.398, 12.466, 11.952], [-9.723, 10.33, 13.352], [-5.479, 6.238, 13.261], [-6.793, 10.345, 13.378], [-2.539, 6.222, 13.367], [1.437, 2.1, 13.497], [-1.614, 2.024, 13.605], [-0.239, 7.121, 15.209], [3.336, 3.623, 15.457], [-3.343, 10.322, 15.528], [-6.33, 13.404, 15.838], [-0.104, 3.775, 16.175], [-6.668, 9.748, 16.431], [1.951, 5.873, 16.562], [-3.472, 6.694, 16.414], [-9.855, 12.898, 16.493], [-1.395, 8.873, 17.168], [-4.548, 11.975, 17.406], [-7.609, 15.131, 17.618], [-0.98, 6.032, 17.767], [1.99, 2.885, 17.889], [-4.3, 9.031, 17.905], [-7.456, 12.138, 17.929], [-2.978, 3.921, 18.385], [-0.186, 1.101, 18.514], [-6.195, 7.042, 18.631], [-9.334, 10.208, 18.796], [0.548, 4.589, 19.677], [-2.446, 7.669, 19.671], [-5.647, 10.783, 19.765], [-8.872, 13.84, 19.775], [-1.537, 2.493, 21.33], [-4.609, 5.55, 21.348], [-7.784, 8.604, 21.418], [-11.027, 11.708, 21.412], [-0.899, 6.152, 22.474], [-4.004, 9.263, 22.463], [-7.165, 12.421, 22.491], [2.152, 3.071, 22.49], [-2.882, 4.199, 23.197], [-5.969, 7.282, 23.193], [-9.148, 10.421, 23.168], [0.171, 1.104, 23.202], [1.489, 5.481, 23.91], [-1.6, 8.568, 23.865], [-4.747, 11.673, 23.903], [-7.888, 14.81, 23.945], [-0.492, 3.494, 24.671], [-3.567, 6.596, 24.64], [-6.739, 9.69, 24.619], [-9.892, 12.824, 24.632], [0.177, 7.278, 25.718], [-2.89, 10.371, 25.69], [-6.022, 13.533, 25.722], [3.23, 4.111, 25.728], [-1.958, 5.144, 27.511], [-5.051, 8.262, 27.529], [-8.153, 11.399, 27.426], [1.077, 1.916, 27.451]]}}, {"contact_face": "(001)", "contact_strains_percent": [-3.2, -3.5], "area_angstrom2": 103.5, "formula": "As47Bi47Ga24In28Pd25", "electron_barrier_eV": -0.03, "hole_barrier_eV": 0.55, "interface_energy_J_per_m2": 0.79, "depth_of_the_deepest_atom_whose_bonding_differs_from_the_bulks_angstrom": 4.4, "k_mesh": [4, 2, 1], "largest_force_eV_per_angstrom": 0.061, "relaxation_settled": true, "thickest_mixed_layer_angstrom": 1.4, "contact_atoms": 72, "contact_atoms_over_3.6_angstrom_from_the_semiconductors": 48, "structure_from_the_learned_potential": {"lattice_angstrom": [[8.308, 0.0, 0.0], [0.0, 12.462, 0.0], [2.337, -4.704, 42.285]], "species": ["Bi", "Bi", "Bi", "Bi", "Pd", "Pd", "Pd", "Pd", "Pd", "Pd", "Pd", "Pd", "Bi", "Bi", "Bi", "Bi", "Bi", "Bi", "Bi", "Bi", "Pd", "As", "As", "As", "As", "As", "In", "In", "In", "Ga", "Ga", "Ga", "Ga", "Ga", "Ga", "As", "As", "As", "As", "As", "As", "In", "In", "In", "In", "In", "In", "As", "As", "As", "As", "As", "As", "Ga", "Ga", "Ga", "Ga", "Ga", "Ga", "As", "As", "As", "As", "As", "As", "In", "In", "In", "In", "In", "In", "As", "As", "As", "As", "As", "As", "Ga", "Ga", "Ga", "Ga", "Ga", "Ga", "As", "As", "As", "As", "As", "As", "In", "In", "In", "In", "In", "In", "As", "As", "As", "As", "As", "As", "Ga", "Ga", "Ga", "Ga", "Ga", "Ga", "As", "As", "As", "As", "As", "As", "In", "In", "In", "In", "In", "In", "Bi", "Bi", "Pd", "Bi", "Bi", "Bi", "Pd", "Pd", "Bi", "In", "Pd", "Pd", "Pd", "Pd", "Pd", "Bi", "Bi", "Bi", "Bi", "Bi", "Bi", "Bi", "Bi", "Bi", "Bi", "Bi", "Bi", "Bi", "Bi", "Bi", "Bi", "Bi", "Pd", "Pd", "Pd", "Pd", "Pd", "Pd", "Pd", "Pd", "Bi", "Bi", "Bi", "Bi", "Bi", "Bi", "Bi", "Bi", "Bi", "Bi", "Bi", "Bi"], "cartesian_positions_angstrom": [[8.196, 12.439, -14.206], [6.148, 6.215, -14.238], [2.004, 6.299, -14.471], [4.069, 12.387, -14.09], [8.21, 4.335, -14.378], [4.095, 4.335, -14.349], [6.2, 10.516, -13.801], [1.926, 10.582, -13.87], [4.066, 10.443, -11.745], [1.977, 4.482, -12.426], [6.19, 4.175, -11.994], [8.219, 10.436, -11.454], [8.407, 2.551, -12.156], [3.91, 2.548, -12.106], [8.263, 5.92, -11.253], [6.186, 8.489, -11.772], [4.069, 5.836, -11.32], [1.958, 8.54, -11.862], [6.147, 12.29, -11.502], [1.984, 12.288, -11.489], [4.04, 8.288, -9.784], [-0.013, 10.384, -8.826], [0.31, 2.072, -8.79], [3.823, 2.123, -8.805], [0.717, 6.134, -8.543], [3.258, 6.108, -8.574], [6.228, 2.651, -9.699], [5.569, 10.452, -9.046], [2.704, 10.552, -9.035], [-0.012, 0.068, -7.346], [8.41, 4.027, -7.284], [8.396, 8.306, -7.371], [4.147, 12.563, -7.398], [4.06, 4.005, -7.254], [4.116, 8.176, -7.294], [6.214, 0.005, -5.966], [6.236, 4.183, -6.004], [6.259, 8.27, -6.01], [2.076, 12.457, -5.95], [2.072, 4.13, -5.825], [2.093, 8.342, -5.898], [6.231, 10.385, -4.323], [6.231, 2.077, -4.323], [6.231, 6.231, -4.323], [2.077, 10.385, -4.323], [2.077, 2.077, -4.323], [2.077, 6.231, -4.323], [0.0, 10.385, -2.726], [8.308, 2.077, -2.726], [8.308, 6.231, -2.726], [4.154, 10.385, -2.726], [4.154, 2.077, -2.726], [4.154, 6.231, -2.726], [0.0, 0.0, -1.363], [8.308, 4.154, -1.363], [8.308, 8.308, -1.363], [4.154, 12.462, -1.363], [4.154, 4.154, -1.363], [4.154, 8.308, -1.363], [6.231, 0.0, 0.0], [6.231, 4.154, 0.0], [6.231, 8.308, 0.0], [2.077, 12.462, 0.0], [2.077, 4.154, 0.0], [2.077, 8.308, 0.0], [6.231, 10.385, 1.597], [6.231, 2.077, 1.597], [6.231, 6.231, 1.597], [2.077, 10.385, 1.597], [2.077, 2.077, 1.597], [2.077, 6.231, 1.597], [0.0, 10.385, 3.195], [8.308, 2.077, 3.195], [8.308, 6.231, 3.195], [4.154, 10.385, 3.195], [4.154, 2.077, 3.195], [4.154, 6.231, 3.195], [0.0, 0.0, 4.557], [8.308, 4.154, 4.557], [8.308, 8.308, 4.557], [4.154, 12.462, 4.557], [4.154, 4.154, 4.557], [4.154, 8.308, 4.557], [6.232, -0.019, 5.925], [6.233, 4.15, 5.931], [6.225, 8.319, 5.93], [2.078, 12.442, 5.925], [2.076, 4.149, 5.929], [2.082, 8.317, 5.924], [6.216, 10.384, 7.55], [2.093, 10.377, 7.545], [6.242, 2.058, 7.508], [2.069, 2.057, 7.506], [2.078, 6.242, 7.507], [6.216, 6.24, 7.515], [4.151, 10.399, 9.19], [8.313, 10.353, 9.146], [4.155, 2.052, 9.098], [8.312, 2.043, 9.114], [8.305, 6.279, 9.101], [4.142, 6.222, 9.125], [8.338, -0.043, 10.492], [4.147, 12.511, 10.54], [4.167, 8.286, 10.501], [8.296, 8.305, 10.552], [4.132, 4.111, 10.445], [8.297, 4.181, 10.377], [2.053, 0.036, 11.941], [6.273, -0.044, 11.89], [2.104, 8.297, 11.935], [6.214, 8.241, 11.948], [2.005, 4.077, 11.781], [6.253, 4.135, 11.748], [5.961, 10.366, 13.504], [2.511, 10.419, 13.478], [2.515, 6.104, 13.334], [6.373, 2.091, 13.394], [1.545, 2.118, 13.547], [6.12, 6.068, 13.523], [4.319, 8.343, 15.704], [8.376, 8.478, 15.154], [4.165, 5.582, 15.292], [8.526, -0.435, 15.906], [4.261, -0.577, 15.746], [7.869, 3.267, 15.78], [6.448, 10.218, 16.168], [2.158, 10.1, 16.122], [4.01, 2.781, 15.071], [1.713, 5.464, 16.458], [7.335, 6.015, 15.945], [2.589, 4.043, 18.74], [6.754, 2.923, 18.624], [4.378, 9.946, 18.155], [8.504, 10.226, 18.203], [6.682, 8.055, 18.05], [2.374, 11.517, 19.37], [5.257, 5.013, 17.718], [6.381, 11.67, 19.239], [8.399, 5.001, 19.564], [2.098, 8.142, 18.125], [9.196, 1.796, 18.252], [4.265, 1.869, 18.036], [2.367, 3.099, 21.432], [4.414, 9.387, 21.001], [6.299, 2.969, 21.404], [8.501, 9.36, 20.998], [3.82, 6.21, 20.264], [1.87, 6.578, 22.599], [4.33, 0.337, 22.114], [6.528, 6.436, 22.081], [8.537, 0.375, 22.087], [2.278, 10.804, 22.144], [4.329, 4.733, 22.563], [6.466, 10.911, 22.086], [8.443, 4.424, 22.413], [2.202, 4.581, 24.547], [4.374, 10.873, 24.171], [6.433, 4.652, 24.507], [8.501, 10.856, 24.152], [2.295, 9.049, 24.458], [4.343, 2.718, 24.516], [6.428, 8.946, 24.208], [8.442, 2.676, 24.584], [2.264, 0.041, 25.098], [4.324, 6.244, 25.392], [6.445, 0.008, 25.115], [8.439, 6.276, 25.58], [2.247, 4.216, 27.331], [4.355, 10.43, 27.045], [6.394, 4.268, 27.379], [8.484, 10.434, 27.036]]}, "structure_relaxed_in_r2scan": {"lattice_angstrom": [[8.308, 0.0, 0.0], [0.0, 12.462, 0.0], [2.318, -4.675, 42.221]], "species": ["Bi", "Bi", "Bi", "Bi", "Pd", "Pd", "Pd", "Pd", "Pd", "Pd", "Pd", "Pd", "Bi", "Bi", "Bi", "Bi", "Bi", "Bi", "Bi", "Bi", "Pd", "As", "As", "As", "As", "As", "In", "In", "In", "Ga", "Ga", "Ga", "Ga", "Ga", "Ga", "As", "As", "As", "As", "As", "As", "In", "In", "In", "In", "In", "In", "As", "As", "As", "As", "As", "As", "Ga", "Ga", "Ga", "Ga", "Ga", "Ga", "As", "As", "As", "As", "As", "As", "In", "In", "In", "In", "In", "In", "As", "As", "As", "As", "As", "As", "Ga", "Ga", "Ga", "Ga", "Ga", "Ga", "As", "As", "As", "As", "As", "As", "In", "In", "In", "In", "In", "In", "As", "As", "As", "As", "As", "As", "Ga", "Ga", "Ga", "Ga", "Ga", "Ga", "As", "As", "As", "As", "As", "As", "In", "In", "In", "In", "In", "In", "Bi", "Bi", "Pd", "Bi", "Bi", "Bi", "Pd", "Pd", "Bi", "In", "Pd", "Pd", "Pd", "Pd", "Pd", "Bi", "Bi", "Bi", "Bi", "Bi", "Bi", "Bi", "Bi", "Bi", "Bi", "Bi", "Bi", "Bi", "Bi", "Bi", "Bi", "Bi", "Pd", "Pd", "Pd", "Pd", "Pd", "Pd", "Pd", "Pd", "Bi", "Bi", "Bi", "Bi", "Bi", "Bi", "Bi", "Bi", "Bi", "Bi", "Bi", "Bi"], "cartesian_positions_angstrom": [[8.259, 12.633, -14.47], [6.132, 6.367, -14.289], [2.041, 6.396, -14.397], [4.051, 12.438, -14.138], [8.182, 4.438, -14.318], [4.132, 4.441, -14.264], [6.348, 10.67, -13.751], [1.823, 10.709, -13.755], [4.079, 10.453, -11.954], [1.969, 4.444, -12.432], [6.198, 4.129, -12.075], [8.227, 10.39, -11.378], [8.419, 2.474, -12.191], [3.886, 2.478, -12.089], [8.253, 5.894, -11.266], [6.175, 8.505, -11.788], [4.082, 5.781, -11.283], [1.964, 8.544, -11.853], [6.152, 12.262, -11.455], [2.001, 12.223, -11.351], [4.053, 8.303, -9.837], [-0.038, 10.369, -8.806], [0.326, 2.078, -8.78], [3.84, 2.147, -8.783], [0.705, 6.114, -8.548], [3.239, 6.069, -8.577], [6.243, 2.665, -9.736], [5.551, 10.487, -9.08], [2.685, 10.485, -8.946], [-0.013, 0.07, -7.342], [8.398, 4.024, -7.27], [8.378, 8.281, -7.372], [4.171, 12.544, -7.443], [4.059, 4.012, -7.237], [4.101, 8.15, -7.341], [6.211, 0.008, -5.954], [6.231, 4.179, -5.983], [6.236, 8.27, -6.01], [2.096, 12.46, -5.956], [2.066, 4.13, -5.813], [2.085, 8.336, -5.899], [6.231, 10.385, -4.323], [6.231, 2.077, -4.323], [6.231, 6.231, -4.323], [2.077, 10.385, -4.323], [2.077, 2.077, -4.323], [2.077, 6.231, -4.323], [0.0, 10.385, -2.726], [8.308, 2.077, -2.726], [8.308, 6.231, -2.726], [4.154, 10.385, -2.726], [4.154, 2.077, -2.726], [4.154, 6.231, -2.726], [0.0, 0.0, -1.363], [8.308, 4.154, -1.363], [8.308, 8.308, -1.363], [4.154, 12.462, -1.363], [4.154, 4.154, -1.363], [4.154, 8.308, -1.363], [6.231, 0.0, 0.0], [6.231, 4.154, 0.0], [6.231, 8.308, 0.0], [2.077, 12.462, 0.0], [2.077, 4.154, 0.0], [2.077, 8.308, 0.0], [6.231, 10.385, 1.597], [6.231, 2.077, 1.597], [6.231, 6.231, 1.597], [2.077, 10.385, 1.597], [2.077, 2.077, 1.597], [2.077, 6.231, 1.597], [0.0, 10.385, 3.195], [8.308, 2.077, 3.195], [8.308, 6.231, 3.195], [4.154, 10.385, 3.195], [4.154, 2.077, 3.195], [4.154, 6.231, 3.195], [0.0, 0.0, 4.557], [8.308, 4.154, 4.557], [8.308, 8.308, 4.557], [4.154, 12.462, 4.557], [4.154, 4.154, 4.557], [4.154, 8.308, 4.557], [6.229, -0.016, 5.917], [6.231, 4.154, 5.93], [6.224, 8.323, 5.926], [2.079, 12.444, 5.918], [2.076, 4.15, 5.929], [2.082, 8.323, 5.921], [6.219, 10.39, 7.551], [2.093, 10.385, 7.549], [6.238, 2.056, 7.509], [2.071, 2.053, 7.51], [2.077, 6.245, 7.506], [6.212, 6.245, 7.515], [4.155, 10.416, 9.185], [8.311, 10.371, 9.141], [4.156, 2.045, 9.104], [8.309, 2.033, 9.105], [8.303, 6.285, 9.091], [4.137, 6.223, 9.122], [8.329, -0.036, 10.516], [4.143, 12.511, 10.58], [4.159, 8.3, 10.494], [8.289, 8.318, 10.541], [4.119, 4.11, 10.453], [8.292, 4.173, 10.357], [2.043, 0.046, 11.97], [6.276, -0.036, 11.934], [2.092, 8.329, 11.908], [6.208, 8.25, 11.917], [1.989, 4.078, 11.761], [6.256, 4.133, 11.72], [6.09, 10.338, 13.564], [2.426, 10.417, 13.548], [2.496, 6.121, 13.303], [6.388, 2.128, 13.423], [1.59, 2.147, 13.58], [6.118, 6.066, 13.504], [4.326, 8.332, 15.726], [8.368, 8.459, 15.222], [4.132, 5.613, 15.263], [8.534, -0.44, 16.002], [4.256, -0.615, 15.767], [7.961, 3.178, 15.774], [6.449, 10.195, 16.234], [2.164, 10.052, 16.207], [4.039, 2.833, 15.057], [1.69, 5.49, 16.443], [7.324, 5.958, 15.921], [2.56, 3.979, 18.665], [6.735, 2.913, 18.64], [4.362, 9.864, 18.161], [8.488, 10.172, 18.232], [6.657, 7.998, 18.101], [2.378, 11.42, 19.364], [5.256, 4.946, 17.642], [6.349, 11.589, 19.271], [8.424, 4.97, 19.569], [2.088, 8.072, 18.218], [9.171, 1.72, 18.453], [4.287, 1.817, 17.966], [2.39, 3.185, 21.408], [4.412, 9.4, 21.109], [6.304, 3.014, 21.415], [8.469, 9.437, 21.078], [3.964, 6.166, 20.186], [1.944, 6.605, 22.52], [4.319, 0.451, 22.081], [6.557, 6.551, 22.265], [8.535, 0.463, 22.042], [2.268, 10.904, 22.139], [4.369, 4.779, 22.552], [6.438, 11.013, 22.123], [8.447, 4.477, 22.422], [2.208, 4.583, 24.45], [4.349, 10.857, 24.09], [6.443, 4.589, 24.493], [8.507, 10.809, 24.097], [2.3, 9.008, 24.475], [4.341, 2.658, 24.521], [6.394, 8.96, 24.325], [8.463, 2.634, 24.578], [2.251, 0.02, 25.082], [4.338, 6.225, 25.343], [6.459, 0.016, 25.079], [8.443, 6.231, 25.549], [2.262, 4.296, 27.246], [4.353, 10.595, 27.035], [6.401, 4.379, 27.447], [8.443, 10.543, 27.019]]}}], "notes_on_the_results": {"notes": ["at electron barriers under 0.17 eV the Fermi level is inside r²SCAN's own conduction band, whose electrons may hold the barrier up", "the search could add or remove atoms at the chemical potentials given, as if from a reservoir, and the interface energy includes what that gained; had the two crystals been their only source, with pure elements left over or the alloy's proportions shifted, the same cells would give 0.82 J/m², or less if those elements reacted in turn", "along (001) this ordered alloy is a stack of pure planes, and the search tried only three of each face's four endings, so which parent compound's layer meets the contact, and a surplus of up to a plane, may come from that limit or from only a slight preference", "the calculated gap is 0.2 to 0.4 eV narrower than the measured one"]}, "run_times": ["structure search with the learned potential PET-MAD, 5 runs (139 to 181 atoms): 587 to 882 s each on 16 vCPUs (AMD EPYC).", "r²SCAN relaxation in our DFT code (139 atoms): 224 s on 16 vCPUs (AMD EPYC).", "r²SCAN single point in our DFT code (139 atoms): 488 s on 60 vCPUs (Intel Xeon).", "r²SCAN relaxation in our DFT code, 3 runs (169 to 181 atoms): 154 to 291 s each on 60 vCPUs (AMD EPYC).", "r²SCAN single point in our DFT code, 3 runs (169 to 181 atoms): 158 to 243 s each on 60 vCPUs (AMD EPYC, Intel Xeon)."]}